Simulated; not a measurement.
{"formula": "Li3PO4", "space_group": "Pmn2_1", "property": "refractive index and optical absorption", "method": {"name": "r²SCAN by independent particles, moved to HSE06's gap, without excitons, local fields, phonons or spin–orbit coupling", "program": "dft", "known_error": "In our tests on 54 crystals with direct gaps over 1.2 eV, it missed the refractive index measured below the gap by 3% on average, while Abbe numbers were about a quarter too high, and absorption near the edge was often only half the measured."}, "notes": ["The onsets share the error of HSE06's gap. In our tests on 19 crystals other than halides to which it gave over 6 eV, HSE06 missed the measured gap, mostly an edge of absorption, by 0.65 eV on average, and was usually too narrow.", "The remaining notes are on the crystal's structure and ground state.", "The gap in r²SCAN is typically 20 to 30% too narrow, by our tests."], "structure": {"cell": {"a": 6.086, "b": 5.213, "c": 4.83}, "sites": [["Li", "2a", 0, 0.1581, 0], ["Li", "4b", 0.2473, 0.3272, 0.5009], ["P", "2a", 0, 0.8254, 0.509], ["O", "2a", 0, 0.1065, 0.4072], ["O", "2a", 0, 0.8198, 0.8285], ["O", "4b", 0.2082, 0.6865, 0.4026]], "relaxed_in": "r²SCAN", "starting_structure": "a measured one from the Crystallography Open Database"}, "values": {"refractive_index_at_long_wavelengths": 1.56, "electronic_permittivity": 2.43, "refractive_index_at_589_nm": 1.57, "birefringence_at_long_wavelengths": 0.003, "birefringence_at_589_nm": 0.003, "abbe_number": 87, "onset_of_direct_absorption_at_1_per_μm_eV": 8.77, "onset_above_band_gap_eV": 0.76, "onset_of_direct_absorption_at_10_per_μm_eV": 9.31, "direct_absorption_at_589_nm_per_μm": 0, "efficiency_of_an_ideal_solar_cell_0.5_μm_thick_by_direct_absorption_percent": 0.0}, "measured": ["Measured: refractive index 1.55 (at 589 nm, least principal value, optical mineralogy).", "Measured: refractive index 1.566 (at 589 nm, greatest principal value, optical mineralogy).", "Measured: refractive index 1.567 (at 589 nm, greatest principal value, optical mineralogy)."], "ground_state": {"method": "r²SCAN", "program": "dft", "energy_above_hull_meV_per_atom": 0, "magnetic_order": "none"}, "notes_on_the_results": {"notes": ["Every transition is moved up by 1.19 eV, which makes the least direct gap 8.13 eV, as in HSE06. The band gap in HSE06 is 8.01 eV, and without phonons nothing is absorbed between the two.", "The transition across r²SCAN's least direct gap, at Γ, is forbidden or nearly so: its Kane energy 2|p|²/m is under 0.01 eV. The first transition at that point whose mean Kane energy is 1 eV or more lies 0.88 eV higher.", "Direct absorption that is under 1 per μm, but can still matter in a thick piece, begins at the least direct gap of 8.13 eV.", "Some polarisation reaches 1 per μm at 8.73 eV, and at 8.82 eV all of them do, a spread of 0.09 eV. By axis, it is first reached at 8.73 eV along a, 8.76 eV along b and 8.82 eV along c.", "Up to 15 eV, the mean ε₂, smoothed, has peaks of 4.3 at 11.5 eV, 2.8 at 13.3 eV and 2.7 at 14.3 eV."]}, "run_times": {"this_property": ["HSE06 single point with band energies (16 atoms, 36 k-points, bands at 8 k-points): 14 s on 16 vCPUs (AMD EPYC).", "r²SCAN single point with independent-particle optics, 2 runs (16 atoms, 120 k-points): 17 s (1 k-point for the optics, 31 empty bands) and 2.5 min (43 empty bands) on 4 vCPUs (Intel Xeon).", "Together these used 15 vCPU-minutes."]}}